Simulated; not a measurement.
{"material": "amorphous Be₀.₉Si₀.₁O₁.₁ on 4H-SiC", "family": "amorphous insulators on GaN and silicon carbide", "design": {"channel": "4H-SiC", "host": "Be", "guest": "Si", "share": 0.1, "nitrogen": 0}, "what": "one periodic stack of amorphous Be₀.₉Si₀.₁O₁.₁ and 4H-SiC(0001), with two interfaces", "formula": "Be59C120H24O83Si126", "method": "Quenched from the melt with the learned potential PET-MAD, and partly relaxed in r²SCAN with the channel's inner planes held. The barriers use this stack's line-up, HSE06 edges for the channel, and dielectric-dependent PBE0 edges for the vibrating glass. The channel is two mirrored halves, whose backs are capped with hydrogen and face each other across a gap.", "check_against_measurements": {"summary": "Barriers for holes were compared with 18 photoemission values from three groups, mostly of simple oxides on GaN. A change of insulator within one group's values was 0.63 eV off, against 1.03 eV for predicting no change, but among the metal oxides alone it was hardly better than predicting no change. Barriers for electrons failed the same check (1.6 eV off, no better than no change), and oxynitrides, the interface's own dipole and the other properties are unchecked.", "properties": {"barrier for holes": {"bar": "missed, with an error in a change of 0.63 eV, where 0.5 was allowed and predicting no change gives 1.03", "least_change_taken_as_resolved": "0.65 eV"}}, "failed": {"barrier for electrons": "an error in a change of 1.63 eV, against a bar of 0.50 and 1.60 for predicting no change"}}, "known_limit": "Against 12 measured cases on GaN and SiC, ten of this method's conduction edges were within about 0.8 eV, as often high as low. MgO's was about 3 eV too low, and that of an oxide of Al and Ti 1.5 eV too high. So a change in the barrier for electrons between insulators was no better than predicting none.", "caveats": ["By our own rule, a cell is partly crystallised if its cations' strongest Bragg peak is over half a perfect crystal's. Glassy ones have 0.15 to 0.4 of it, and some lie between.", "The hybrid's gaps of these glasses can miss those of real films by about 2 eV either way. Silica's is 9.9 eV against a measured 8.9 (Afanas'ev and Stesmans, 2000), and MgO's barriers on GaN are 2.3 eV for holes and 0.1 for electrons, against a measured 1.2 and 2.8 (Supardan and colleagues, 2019)."], "quench_ps": 14.7, "partly_crystallised": false, "strongest_bragg_peak_of_the_cations": 0.161, "barriers_ev": {"electrons": 2.376, "holes": 2.971}, "r2scan_gap_at_one_k_point_ev": 2.957, "largest_force_left_ev_angstrom": 0.113, "structure_from_learned_potential": {"lattice_angstrom": [[9.228, 5.328, 0.0], [-9.228, 5.328, 0.0], [0.0, 0.0, 43.715]], "sites_fractional": [["Si", 0.0027, 0.5099, 0.6276], ["Si", 0.1725, 0.8434, 0.6267], ["Si", 0.9991, 0.0113, 0.6278], ["Si", 0.1676, 0.3391, 0.6269], ["Si", 0.3319, 0.6724, 0.6282], ["Si", 0.3327, 0.1681, 0.6279], ["Si", 0.5064, 0.5052, 0.6285], ["Si", 0.6725, 0.8355, 0.6256], ["Si", 0.4997, 0.0007, 0.6244], ["Si", 0.6667, 0.3308, 0.6272], ["Si", 0.8361, 0.6681, 0.6288], ["Si", 0.8276, 0.1651, 0.6252], ["C", 0.1684, 0.6732, 0.6121], ["C", 0.3357, 0.0055, 0.6112], ["C", 0.1676, 0.1715, 0.6128], ["C", 0.3368, 0.5061, 0.6144], ["C", 0.5013, 0.8327, 0.6129], ["C", 0.5005, 0.3359, 0.614], ["C", 0.6705, 0.6679, 0.6126], ["C", 0.8341, 0.0031, 0.611], ["C", 0.6651, 0.1674, 0.6106], ["C", 0.8335, 0.5021, 0.6136], ["C", 0.0008, 0.8398, 0.615], ["C", 0.9984, 0.3377, 0.6137], ["Si", 0.1671, 0.6679, 0.5693], ["Si", 0.3335, 0.0011, 0.5688], ["Si", 0.1667, 0.1671, 0.5696], ["Si", 0.3343, 0.5014, 0.5701], ["Si", 0.4998, 0.8325, 0.5693], ["Si", 0.4999, 0.3337, 0.57], ["Si", 0.6673, 0.6664, 0.5695], ["Si", 0.8337, 0.0004, 0.5686], ["Si", 0.6663, 0.1669, 0.5684], ["Si", 0.8333, 0.5004, 0.5698], ["Si", 0.9998, 0.8345, 0.5702], ["Si", 0.9996, 0.3343, 0.5697], ["C", 0.1667, 0.5, 0.555], ["C", 0.3333, 0.8333, 0.555], ["C", 0.1667, 1.0, 0.555], ["C", 0.3333, 0.3333, 0.555], ["C", 0.5, 0.6667, 0.555], ["C", 0.5, 0.1667, 0.555], ["C", 0.6667, 0.5, 0.555], ["C", 0.8333, 0.8333, 0.555], ["C", 0.6667, 1.0, 0.555], ["C", 0.8333, 0.3333, 0.555], ["C", 0.0, 0.6667, 0.555], ["C", 0.0, 0.1667, 0.555], ["Si", 0.1667, 0.5, 0.5117], ["Si", 0.3333, 0.8333, 0.5117], ["Si", 0.1667, 1.0, 0.5117], ["Si", 0.3333, 0.3333, 0.5117], ["Si", 0.5, 0.6667, 0.5117], ["Si", 0.5, 0.1667, 0.5117], ["Si", 0.6667, 0.5, 0.5117], ["Si", 0.8333, 0.8333, 0.5117], ["Si", 0.6667, 1.0, 0.5117], ["Si", 0.8333, 0.3333, 0.5117], ["Si", 0.0, 0.6667, 0.5117], ["Si", 0.0, 0.1667, 0.5117], ["C", 0.1667, 0.6667, 0.4973], ["C", 0.3333, 0.0, 0.4973], ["C", 0.1667, 0.1667, 0.4973], ["C", 0.3333, 0.5, 0.4973], ["C", 0.5, 0.8333, 0.4973], ["C", 0.5, 0.3333, 0.4973], ["C", 0.6667, 0.6667, 0.4973], ["C", 0.8333, 0.0, 0.4973], ["C", 0.6667, 0.1667, 0.4973], ["C", 0.8333, 0.5, 0.4973], ["C", 0.0, 0.8333, 0.4973], ["C", 0.0, 0.3333, 0.4973], ["Si", 0.1667, 0.6667, 0.4541], ["Si", 0.3333, 0.0, 0.4541], ["Si", 0.1667, 0.1667, 0.4541], ["Si", 0.3333, 0.5, 0.4541], ["Si", 0.5, 0.8333, 0.4541], ["Si", 0.5, 0.3333, 0.4541], ["Si", 0.6667, 0.6667, 0.4541], ["Si", 0.8333, 0.0, 0.4541], ["Si", 0.6667, 0.1667, 0.4541], ["Si", 0.8333, 0.5, 0.4541], ["Si", 0.0, 0.8333, 0.4541], ["Si", 0.0, 0.3333, 0.4541], ["C", 1.0, 0.5, 0.4398], ["C", 0.1667, 0.8333, 0.4398], ["C", 0.0, 0.0, 0.4398], ["C", 0.1667, 0.3333, 0.4398], ["C", 0.3333, 0.6667, 0.4398], ["C", 0.3333, 0.1667, 0.4398], ["C", 0.5, 0.5, 0.4398], ["C", 0.6667, 0.8333, 0.4398], ["C", 0.5, 1.0, 0.4398], ["C", 0.6667, 0.3333, 0.4398], ["C", 0.8333, 0.6667, 0.4398], ["C", 0.8333, 0.1667, 0.4398], ["Si", 1.0, 0.5, 0.3965], ["Si", 0.1667, 0.8333, 0.3965], ["Si", 0.0, 0.0, 0.3965], ["Si", 0.1667, 0.3333, 0.3965], ["Si", 0.3333, 0.6667, 0.3965], ["Si", 0.3333, 0.1667, 0.3965], ["Si", 0.5, 0.5, 0.3965], ["Si", 0.6667, 0.8333, 0.3965], ["Si", 0.5, 1.0, 0.3965], ["Si", 0.6667, 0.3333, 0.3965], ["Si", 0.8333, 0.6667, 0.3965], ["Si", 0.8333, 0.1667, 0.3965], ["C", 0.1667, 0.6667, 0.3821], ["C", 0.3333, 0.0, 0.3821], ["C", 0.1667, 0.1667, 0.3821], ["C", 0.3333, 0.5, 0.3821], ["C", 0.5, 0.8333, 0.3821], ["C", 0.5, 0.3333, 0.3821], ["C", 0.6667, 0.6667, 0.3821], ["C", 0.8333, 0.0, 0.3821], ["C", 0.6667, 0.1667, 0.3821], ["C", 0.8333, 0.5, 0.3821], ["C", 0.0, 0.8333, 0.3821], ["C", 0.0, 0.3333, 0.3821], ["H", 0.1667, 0.6667, 0.3576], ["H", 0.3333, 0.0, 0.3576], ["H", 0.1667, 0.1667, 0.3576], ["H", 0.3333, 0.5, 0.3576], ["H", 0.5, 0.8333, 0.3576], ["H", 0.5, 0.3333, 0.3576], ["H", 0.6667, 0.6667, 0.3576], ["H", 0.8333, 0.0, 0.3576], ["H", 0.6667, 0.1667, 0.3576], ["H", 0.8333, 0.5, 0.3576], ["H", 0.0, 0.8333, 0.3576], ["H", 0.0, 0.3333, 0.3576], ["Si", 0.9958, 0.4965, 0.9981], ["Si", 0.1731, 0.8406, 0.0001], ["Si", 0.9974, 0.0029, 0.9988], ["Si", 0.1723, 0.3352, 0.9989], ["Si", 0.3314, 0.6698, 0.9999], ["Si", 0.3309, 0.1692, 0.0015], ["Si", 0.5009, 0.5107, 0.9997], ["Si", 0.6719, 0.8338, 0.0012], ["Si", 0.4999, 0.0093, 0.0003], ["Si", 0.6677, 0.3336, 0.0012], ["Si", 0.8301, 0.6613, 0.0009], ["Si", 0.8271, 0.1625, 0.9994], ["C", 0.1636, 0.6667, 0.0131], ["C", 0.3345, 0.0051, 0.0159], ["C", 0.1647, 0.1675, 0.0147], ["C", 0.3335, 0.505, 0.0144], ["C", 0.501, 0.8374, 0.0124], ["C", 0.5004, 0.3395, 0.013], ["C", 0.6677, 0.6674, 0.016], ["C", 0.8328, 0.0018, 0.0152], ["C", 0.6666, 0.1684, 0.0157], ["C", 0.8349, 0.499, 0.0151], ["C", 0.0001, 0.8341, 0.0124], ["C", 0.0003, 0.332, 0.0119], ["Si", 0.1656, 0.6661, 0.0571], ["Si", 0.3336, 0.0009, 0.0583], ["Si", 0.1658, 0.1666, 0.0576], ["Si", 0.3334, 0.5009, 0.0576], ["Si", 0.5002, 0.8342, 0.0571], ["Si", 0.5002, 0.3349, 0.0573], ["Si", 0.6667, 0.6665, 0.0583], ["Si", 0.8334, 0.0006, 0.0578], ["Si", 0.6667, 0.1667, 0.0581], ["Si", 0.8341, 0.4998, 0.0579], ["Si", 0.0001, 0.8337, 0.0569], ["Si", 0.0, 0.333, 0.0566], ["C", 0.1667, 0.5, 0.0719], ["C", 0.3333, 0.8333, 0.0719], ["C", 0.1667, 1.0, 0.0719], ["C", 0.3333, 0.3333, 0.0719], ["C", 0.5, 0.6667, 0.0719], ["C", 0.5, 0.1667, 0.0719], ["C", 0.6667, 0.5, 0.0719], ["C", 0.8333, 0.8333, 0.0719], ["C", 0.6667, 1.0, 0.0719], ["C", 0.8333, 0.3333, 0.0719], ["C", 0.0, 0.6667, 0.0719], ["C", 0.0, 0.1667, 0.0719], ["Si", 0.1667, 0.5, 0.1152], ["Si", 0.3333, 0.8333, 0.1152], ["Si", 0.1667, 1.0, 0.1152], ["Si", 0.3333, 0.3333, 0.1152], ["Si", 0.5, 0.6667, 0.1152], ["Si", 0.5, 0.1667, 0.1152], ["Si", 0.6667, 0.5, 0.1152], ["Si", 0.8333, 0.8333, 0.1152], ["Si", 0.6667, 1.0, 0.1152], ["Si", 0.8333, 0.3333, 0.1152], ["Si", 0.0, 0.6667, 0.1152], ["Si", 0.0, 0.1667, 0.1152], ["C", 0.1667, 0.6667, 0.1296], ["C", 0.3333, 0.0, 0.1296], ["C", 0.1667, 0.1667, 0.1296], ["C", 0.3333, 0.5, 0.1296], ["C", 0.5, 0.8333, 0.1296], ["C", 0.5, 0.3333, 0.1296], ["C", 0.6667, 0.6667, 0.1296], ["C", 0.8333, 0.0, 0.1296], ["C", 0.6667, 0.1667, 0.1296], ["C", 0.8333, 0.5, 0.1296], ["C", 0.0, 0.8333, 0.1296], ["C", 0.0, 0.3333, 0.1296], ["Si", 0.1667, 0.6667, 0.1728], ["Si", 0.3333, 0.0, 0.1728], ["Si", 0.1667, 0.1667, 0.1728], ["Si", 0.3333, 0.5, 0.1728], ["Si", 0.5, 0.8333, 0.1728], ["Si", 0.5, 0.3333, 0.1728], ["Si", 0.6667, 0.6667, 0.1728], ["Si", 0.8333, 0.0, 0.1728], ["Si", 0.6667, 0.1667, 0.1728], ["Si", 0.8333, 0.5, 0.1728], ["Si", 0.0, 0.8333, 0.1728], ["Si", 0.0, 0.3333, 0.1728], ["C", 1.0, 0.5, 0.1871], ["C", 0.1667, 0.8333, 0.1871], ["C", 0.0, 0.0, 0.1871], ["C", 0.1667, 0.3333, 0.1871], ["C", 0.3333, 0.6667, 0.1871], ["C", 0.3333, 0.1667, 0.1871], ["C", 0.5, 0.5, 0.1871], ["C", 0.6667, 0.8333, 0.1871], ["C", 0.5, 1.0, 0.1871], ["C", 0.6667, 0.3333, 0.1871], ["C", 0.8333, 0.6667, 0.1871], ["C", 0.8333, 0.1667, 0.1871], ["Si", 1.0, 0.5, 0.2304], ["Si", 0.1667, 0.8333, 0.2304], ["Si", 0.0, 0.0, 0.2304], ["Si", 0.1667, 0.3333, 0.2304], ["Si", 0.3333, 0.6667, 0.2304], ["Si", 0.3333, 0.1667, 0.2304], ["Si", 0.5, 0.5, 0.2304], ["Si", 0.6667, 0.8333, 0.2304], ["Si", 0.5, 1.0, 0.2304], ["Si", 0.6667, 0.3333, 0.2304], ["Si", 0.8333, 0.6667, 0.2304], ["Si", 0.8333, 0.1667, 0.2304], ["C", 0.1667, 0.6667, 0.2448], ["C", 0.3333, 0.0, 0.2448], ["C", 0.1667, 0.1667, 0.2448], ["C", 0.3333, 0.5, 0.2448], ["C", 0.5, 0.8333, 0.2448], ["C", 0.5, 0.3333, 0.2448], ["C", 0.6667, 0.6667, 0.2448], ["C", 0.8333, 0.0, 0.2448], ["C", 0.6667, 0.1667, 0.2448], ["C", 0.8333, 0.5, 0.2448], ["C", 0.0, 0.8333, 0.2448], ["C", 0.0, 0.3333, 0.2448], ["H", 0.1667, 0.6667, 0.2693], ["H", 0.3333, 0.0, 0.2693], ["H", 0.1667, 0.1667, 0.2693], ["H", 0.3333, 0.5, 0.2693], ["H", 0.5, 0.8333, 0.2693], ["H", 0.5, 0.3333, 0.2693], ["H", 0.6667, 0.6667, 0.2693], ["H", 0.8333, 0.0, 0.2693], ["H", 0.6667, 0.1667, 0.2693], ["H", 0.8333, 0.5, 0.2693], ["H", 0.0, 0.8333, 0.2693], ["H", 0.0, 0.3333, 0.2693], ["O", 0.6923, 0.1777, 0.9135], ["O", 0.118, 0.0787, 0.8457], ["O", 0.7828, 0.0094, 0.7138], ["O", 0.127, 0.4881, 0.7144], ["Be", 0.7494, 0.588, 0.8985], ["Be", 0.9897, 0.9518, 0.8324], ["O", 0.6978, 0.8206, 0.9644], ["O", 0.89, 0.2818, 0.7447], ["O", 0.3923, 0.4709, 0.7179], ["O", 0.3343, 0.9121, 0.7096], ["Si", 0.7115, 0.3652, 0.8258], ["Be", 0.3317, 0.4381, 0.8959], ["O", 0.886, 0.9836, 0.8125], ["Be", 0.0945, 0.1986, 0.6808], ["O", 0.4506, 0.847, 0.7577], ["O", 0.2035, 0.8693, 0.6636], ["Be", 0.2822, 0.2717, 0.9457], ["O", 0.7038, 0.0784, 0.7664], ["O", 0.9924, 0.2705, 0.7964], ["Be", 0.0376, 0.3577, 0.8272], ["Be", 0.6565, 0.1715, 0.9498], ["O", 0.2339, 0.411, 0.7634], ["O", 0.7959, 0.6217, 0.9641], ["O", 0.4704, 0.5222, 0.8466], ["O", 0.0899, 0.4976, 0.9038], ["O", 0.3993, 0.5995, 0.9086], ["Be", 0.0509, 0.3407, 0.8856], ["O", 0.6999, 0.0628, 0.8606], ["Be", 0.9906, 0.1201, 0.7953], ["Be", 0.3945, 0.9464, 0.7442], ["Be", 0.9167, 0.574, 0.7846], ["Be", 0.9639, 0.4355, 0.7284], ["Si", 0.083, 0.0685, 0.7353], ["Be", 0.4713, 0.4165, 0.6949], ["Be", 0.3664, 0.2034, 0.8958], ["Be", 0.2948, 0.4555, 0.8364], ["Be", 0.0181, 0.4079, 0.9327], ["Be", 0.8315, 0.9488, 0.9473], ["Be", 0.6202, 0.0354, 0.8914], ["Be", 0.3366, 0.9372, 0.8928], ["Be", 0.7274, 0.326, 0.8963], ["Be", 0.8352, 0.2332, 0.7823], ["Be", 0.6463, 0.1383, 0.674], ["O", 0.5084, 0.5511, 0.9622], ["O", 0.1935, 0.0282, 0.7178], ["O", 0.6841, 0.3281, 0.9638], ["O", 0.5661, 0.3577, 0.8141], ["O", 0.4759, 0.8962, 0.8945], ["O", 0.0217, 0.543, 0.6649], ["Be", 0.7706, 0.8651, 0.7311], ["O", 0.7035, 0.8371, 0.6628], ["O", 0.3124, 0.6846, 0.6663], ["O", 0.3456, 0.3189, 0.9138], ["Be", 0.7243, 0.8306, 0.8986], ["Be", 0.1286, 0.4497, 0.7816], ["Be", 0.44, 0.3512, 0.8333], ["Be", 0.16, 0.5498, 0.6818], ["Be", 0.3482, 0.8564, 0.6778], ["Be", 0.9173, 0.7461, 0.7384], ["O", 0.208, 0.3464, 0.9624], ["O", 0.5492, 0.5597, 0.7629], ["O", 0.9854, 0.0452, 0.6653], ["Be", 0.2699, 0.0631, 0.8433], ["Be", 0.6864, 0.3394, 0.701], ["Be", 0.2386, 0.8891, 0.7948], ["O", 0.6026, 0.88, 0.8116], ["Be", 0.3971, 0.1538, 0.7825], ["O", 0.0999, 0.1198, 0.7714], ["O", 0.8314, 0.6595, 0.6671], ["O", 0.5001, 0.0452, 0.9632], ["Si", 0.7589, 0.1339, 0.7305], ["Be", 0.4016, 0.593, 0.9437], ["Be", 0.2102, 0.4068, 0.726], ["Be", 0.66, 0.9266, 0.8442], ["O", 0.9809, 0.8078, 0.8339], ["O", 0.4577, 0.1091, 0.755], ["O", 0.2184, 0.8637, 0.9637], ["O", 0.7049, 0.8463, 0.7648], ["O", 0.659, 0.1691, 0.7094], ["O", 0.7888, 0.14, 0.9625], ["Be", 0.2192, 0.235, 0.8515], ["O", 0.2537, 0.9332, 0.8631], ["Be", 0.2417, 0.2744, 0.7819], ["Be", 0.9278, 0.5942, 0.6899], ["O", 0.0331, 0.7209, 0.7199], ["Be", 0.6933, 0.6872, 0.6787], ["Be", 0.8293, 0.1393, 0.9239], ["O", 0.4992, 0.9942, 0.662], ["Be", 0.8035, 0.4818, 0.9485], ["O", 0.1877, 0.7602, 0.8162], ["O", 0.6681, 0.2979, 0.6635], ["O", 0.6643, 0.7987, 0.8636], ["Be", 0.6913, 0.6163, 0.7795], ["Be", 0.407, 0.732, 0.8896], ["Be", 0.7517, 0.8506, 0.7998], ["O", 0.5413, 0.3395, 0.7115], ["O", 0.1045, 0.2107, 0.7161], ["O", 0.7845, 0.9756, 0.9153], ["O", 0.7416, 0.5969, 0.8628], ["O", 0.3222, 0.1649, 0.9638], ["O", 0.1632, 0.3434, 0.6641], ["O", 0.2849, 0.3217, 0.8172], ["O", 0.9796, 0.0076, 0.9623], ["O", 0.3737, 0.2763, 0.7636], ["O", 0.712, 0.3167, 0.8613], ["Be", 0.2667, 0.0196, 0.6851], ["Be", 0.3592, 0.0508, 0.9472], ["O", 0.7533, 0.2517, 0.8106], ["O", 0.9799, 0.2624, 0.9177], ["Be", 0.1075, 0.6846, 0.7494], ["O", 0.319, 0.1578, 0.6651], ["O", 0.0243, 0.6537, 0.8661], ["Si", 0.6382, 0.6491, 0.846], ["O", 0.2202, 0.7722, 0.9122], ["Be", 0.8107, 0.0002, 0.677], ["O", 0.7906, 0.1289, 0.6621], ["Be", 0.1248, 0.8098, 0.8453], ["Si", 0.5958, 0.9055, 0.7755], ["O", 0.6995, 0.692, 0.8115], ["O", 0.854, 0.5236, 0.8176], ["O", 0.2134, 0.3696, 0.8694], ["O", 0.9372, 0.9055, 0.7351], ["O", 0.2079, 0.8451, 0.7599], ["O", 0.9742, 0.4851, 0.9598], ["Si", 0.1429, 0.6468, 0.8867], ["O", 0.3049, 0.0469, 0.8071], ["Be", 0.4602, 0.2379, 0.7383], ["O", 0.2789, 0.6702, 0.8641], ["O", 0.5372, 0.5238, 0.666], ["O", 0.3251, 0.6722, 0.9612], ["O", 0.3732, 0.0784, 0.9124], ["O", 0.0337, 0.5398, 0.7676], ["O", 0.6862, 0.7119, 0.7136], ["Be", 0.7892, 0.2185, 0.849], ["Be", 0.3988, 0.4343, 0.7551], ["Be", 0.8973, 0.6481, 0.8444], ["Be", 0.253, 0.7608, 0.9456], ["Be", 0.5491, 0.6047, 0.7301], ["O", 0.7735, 0.4702, 0.9132], ["O", 0.9553, 0.309, 0.856], ["O", 0.8452, 0.4583, 0.7106], ["O", 0.7168, 0.697, 0.9146], ["Be", 0.2272, 0.6577, 0.8298], ["O", 0.3712, 0.2295, 0.86], ["Be", 0.1841, 0.8769, 0.7248], ["O", 0.8435, 0.6465, 0.7665], ["O", 0.1864, 0.503, 0.8175], ["Be", 0.681, 0.6693, 0.9495]]}, "structure_after_r2scan": {"lattice_angstrom": [[9.228, 5.328, 0.0], [-9.228, 5.328, 0.0], [0.0, 0.0, 43.715]], "sites_fractional": [["Si", 0.002, 0.507, 0.6275], ["Si", 0.172, 0.8415, 0.6269], ["Si", 0.9982, 0.0083, 0.6272], ["Si", 0.1664, 0.3368, 0.6268], ["Si", 0.3311, 0.6696, 0.6282], ["Si", 0.3315, 0.168, 0.627], ["Si", 0.5053, 0.5019, 0.6283], ["Si", 0.6714, 0.8325, 0.6256], ["Si", 0.4988, 0.9985, 0.6246], ["Si", 0.6663, 0.3281, 0.6273], ["Si", 0.8353, 0.6653, 0.6289], ["Si", 0.8273, 0.1624, 0.6252], ["C", 0.1677, 0.6715, 0.6123], ["C", 0.3349, 0.0041, 0.6113], ["C", 0.1664, 0.1699, 0.6123], ["C", 0.3361, 0.5037, 0.6144], ["C", 0.5008, 0.831, 0.613], ["C", 0.5006, 0.334, 0.6138], ["C", 0.6694, 0.6654, 0.6126], ["C", 0.8331, 0.0006, 0.6108], ["C", 0.6646, 0.1651, 0.6107], ["C", 0.8328, 0.4996, 0.6136], ["C", 0.0004, 0.8374, 0.6151], ["C", 0.9976, 0.3355, 0.6136], ["Si", 0.167, 0.6677, 0.5694], ["Si", 0.3336, 0.0009, 0.5689], ["Si", 0.1663, 0.1669, 0.5694], ["Si", 0.3342, 0.501, 0.5701], ["Si", 0.4998, 0.8322, 0.5694], ["Si", 0.5, 0.3333, 0.5699], ["Si", 0.6672, 0.6659, 0.5695], ["Si", 0.8334, 0.0, 0.5686], ["Si", 0.6661, 0.1664, 0.5685], ["Si", 0.8331, 0.4998, 0.5699], ["Si", 0.9998, 0.834, 0.5702], ["Si", 0.9992, 0.3337, 0.5698], ["C", 0.1667, 0.5, 0.555], ["C", 0.3333, 0.8333, 0.555], ["C", 0.1667, 1.0, 0.555], ["C", 0.3333, 0.3333, 0.555], ["C", 0.5, 0.6667, 0.555], ["C", 0.5, 0.1667, 0.555], ["C", 0.6667, 0.5, 0.555], ["C", 0.8333, 0.8333, 0.555], ["C", 0.6667, 1.0, 0.555], ["C", 0.8333, 0.3333, 0.555], ["C", 0.0, 0.6667, 0.555], ["C", 0.0, 0.1667, 0.555], ["Si", 0.1667, 0.5, 0.5117], ["Si", 0.3333, 0.8333, 0.5117], ["Si", 0.1667, 1.0, 0.5117], ["Si", 0.3333, 0.3333, 0.5117], ["Si", 0.5, 0.6667, 0.5117], ["Si", 0.5, 0.1667, 0.5117], ["Si", 0.6667, 0.5, 0.5117], ["Si", 0.8333, 0.8333, 0.5117], ["Si", 0.6667, 1.0, 0.5117], ["Si", 0.8333, 0.3333, 0.5117], ["Si", 0.0, 0.6667, 0.5117], ["Si", 0.0, 0.1667, 0.5117], ["C", 0.1667, 0.6667, 0.4973], ["C", 0.3333, 0.0, 0.4973], ["C", 0.1667, 0.1667, 0.4973], ["C", 0.3333, 0.5, 0.4973], ["C", 0.5, 0.8333, 0.4973], ["C", 0.5, 0.3333, 0.4973], ["C", 0.6667, 0.6667, 0.4973], ["C", 0.8333, 0.0, 0.4973], ["C", 0.6667, 0.1667, 0.4973], ["C", 0.8333, 0.5, 0.4973], ["C", 0.0, 0.8333, 0.4973], ["C", 0.0, 0.3333, 0.4973], ["Si", 0.1667, 0.6667, 0.4541], ["Si", 0.3333, 0.0, 0.4541], ["Si", 0.1667, 0.1667, 0.4541], ["Si", 0.3333, 0.5, 0.4541], ["Si", 0.5, 0.8333, 0.4541], ["Si", 0.5, 0.3333, 0.4541], ["Si", 0.6667, 0.6667, 0.4541], ["Si", 0.8333, 0.0, 0.4541], ["Si", 0.6667, 0.1667, 0.4541], ["Si", 0.8333, 0.5, 0.4541], ["Si", 0.0, 0.8333, 0.4541], ["Si", 0.0, 0.3333, 0.4541], ["C", 1.0, 0.5, 0.4398], ["C", 0.1667, 0.8333, 0.4398], ["C", 0.0, 0.0, 0.4398], ["C", 0.1667, 0.3333, 0.4398], ["C", 0.3333, 0.6667, 0.4398], ["C", 0.3333, 0.1667, 0.4398], ["C", 0.5, 0.5, 0.4398], ["C", 0.6667, 0.8333, 0.4398], ["C", 0.5, 1.0, 0.4398], ["C", 0.6667, 0.3333, 0.4398], ["C", 0.8333, 0.6667, 0.4398], ["C", 0.8333, 0.1667, 0.4398], ["Si", 1.0, 0.5, 0.3965], ["Si", 0.1667, 0.8333, 0.3965], ["Si", 0.0, 0.0, 0.3965], ["Si", 0.1667, 0.3333, 0.3965], ["Si", 0.3333, 0.6667, 0.3965], ["Si", 0.3333, 0.1667, 0.3965], ["Si", 0.5, 0.5, 0.3965], ["Si", 0.6667, 0.8333, 0.3965], ["Si", 0.5, 1.0, 0.3965], ["Si", 0.6667, 0.3333, 0.3965], ["Si", 0.8333, 0.6667, 0.3965], ["Si", 0.8333, 0.1667, 0.3965], ["C", 0.1667, 0.6667, 0.3821], ["C", 0.3333, 0.0, 0.3821], ["C", 0.1667, 0.1667, 0.3821], ["C", 0.3333, 0.5, 0.3821], ["C", 0.5, 0.8333, 0.3821], ["C", 0.5, 0.3333, 0.3821], ["C", 0.6667, 0.6667, 0.3821], ["C", 0.8333, 0.0, 0.3821], ["C", 0.6667, 0.1667, 0.3821], ["C", 0.8333, 0.5, 0.3821], ["C", 0.0, 0.8333, 0.3821], ["C", 0.0, 0.3333, 0.3821], ["H", 0.1667, 0.6667, 0.3576], ["H", 0.3333, 0.0, 0.3576], ["H", 0.1667, 0.1667, 0.3576], ["H", 0.3333, 0.5, 0.3576], ["H", 0.5, 0.8333, 0.3576], ["H", 0.5, 0.3333, 0.3576], ["H", 0.6667, 0.6667, 0.3576], ["H", 0.8333, 0.0, 0.3576], ["H", 0.6667, 0.1667, 0.3576], ["H", 0.8333, 0.5, 0.3576], ["H", 0.0, 0.8333, 0.3576], ["H", 0.0, 0.3333, 0.3576], ["Si", 0.995, 0.4927, 0.9979], ["Si", 0.1723, 0.8361, 0.0], ["Si", 0.997, 0.9996, 0.9986], ["Si", 0.1745, 0.3344, 0.9988], ["Si", 0.3301, 0.6655, 0.0001], ["Si", 0.33, 0.1641, 0.0016], ["Si", 0.5007, 0.5058, 0.0003], ["Si", 0.6714, 0.8294, 0.0009], ["Si", 0.4992, 0.0047, 0.0004], ["Si", 0.6665, 0.3295, 0.0011], ["Si", 0.8288, 0.6573, 0.0005], ["Si", 0.8257, 0.1582, 0.9993], ["C", 0.1624, 0.6631, 0.0133], ["C", 0.3333, 0.0007, 0.016], ["C", 0.1645, 0.1653, 0.0143], ["C", 0.3335, 0.5022, 0.0149], ["C", 0.5007, 0.8337, 0.0122], ["C", 0.4994, 0.3348, 0.0131], ["C", 0.6673, 0.6638, 0.016], ["C", 0.8323, 0.9983, 0.015], ["C", 0.6659, 0.165, 0.0158], ["C", 0.8341, 0.4956, 0.0149], ["C", 0.9995, 0.8308, 0.012], ["C", 0.0004, 0.3286, 0.0114], ["Si", 0.165, 0.6654, 0.0571], ["Si", 0.3334, 0.0002, 0.0582], ["Si", 0.1656, 0.1663, 0.0574], ["Si", 0.3333, 0.5004, 0.0577], ["Si", 0.5003, 0.8336, 0.0569], ["Si", 0.5001, 0.334, 0.0573], ["Si", 0.6667, 0.666, 0.0582], ["Si", 0.8332, 1.0, 0.0576], ["Si", 0.6665, 0.1662, 0.0581], ["Si", 0.834, 0.4993, 0.0577], ["Si", 0.9998, 0.8329, 0.0567], ["Si", 0.0001, 0.3323, 0.0565], ["C", 0.1667, 0.5, 0.0719], ["C", 0.3333, 0.8333, 0.0719], ["C", 0.1667, 1.0, 0.0719], ["C", 0.3333, 0.3333, 0.0719], ["C", 0.5, 0.6667, 0.0719], ["C", 0.5, 0.1667, 0.0719], ["C", 0.6667, 0.5, 0.0719], ["C", 0.8333, 0.8333, 0.0719], ["C", 0.6667, 1.0, 0.0719], ["C", 0.8333, 0.3333, 0.0719], ["C", 0.0, 0.6667, 0.0719], ["C", 0.0, 0.1667, 0.0719], ["Si", 0.1667, 0.5, 0.1152], ["Si", 0.3333, 0.8333, 0.1152], ["Si", 0.1667, 1.0, 0.1152], ["Si", 0.3333, 0.3333, 0.1152], ["Si", 0.5, 0.6667, 0.1152], ["Si", 0.5, 0.1667, 0.1152], ["Si", 0.6667, 0.5, 0.1152], ["Si", 0.8333, 0.8333, 0.1152], ["Si", 0.6667, 1.0, 0.1152], ["Si", 0.8333, 0.3333, 0.1152], ["Si", 0.0, 0.6667, 0.1152], ["Si", 0.0, 0.1667, 0.1152], ["C", 0.1667, 0.6667, 0.1296], ["C", 0.3333, 0.0, 0.1296], ["C", 0.1667, 0.1667, 0.1296], ["C", 0.3333, 0.5, 0.1296], ["C", 0.5, 0.8333, 0.1296], ["C", 0.5, 0.3333, 0.1296], ["C", 0.6667, 0.6667, 0.1296], ["C", 0.8333, 0.0, 0.1296], ["C", 0.6667, 0.1667, 0.1296], ["C", 0.8333, 0.5, 0.1296], ["C", 0.0, 0.8333, 0.1296], ["C", 0.0, 0.3333, 0.1296], ["Si", 0.1667, 0.6667, 0.1728], ["Si", 0.3333, 0.0, 0.1728], ["Si", 0.1667, 0.1667, 0.1728], ["Si", 0.3333, 0.5, 0.1728], ["Si", 0.5, 0.8333, 0.1728], ["Si", 0.5, 0.3333, 0.1728], ["Si", 0.6667, 0.6667, 0.1728], ["Si", 0.8333, 0.0, 0.1728], ["Si", 0.6667, 0.1667, 0.1728], ["Si", 0.8333, 0.5, 0.1728], ["Si", 0.0, 0.8333, 0.1728], ["Si", 0.0, 0.3333, 0.1728], ["C", 1.0, 0.5, 0.1871], ["C", 0.1667, 0.8333, 0.1871], ["C", 0.0, 0.0, 0.1871], ["C", 0.1667, 0.3333, 0.1871], ["C", 0.3333, 0.6667, 0.1871], ["C", 0.3333, 0.1667, 0.1871], ["C", 0.5, 0.5, 0.1871], ["C", 0.6667, 0.8333, 0.1871], ["C", 0.5, 1.0, 0.1871], ["C", 0.6667, 0.3333, 0.1871], ["C", 0.8333, 0.6667, 0.1871], ["C", 0.8333, 0.1667, 0.1871], ["Si", 1.0, 0.5, 0.2304], ["Si", 0.1667, 0.8333, 0.2304], ["Si", 0.0, 0.0, 0.2304], ["Si", 0.1667, 0.3333, 0.2304], ["Si", 0.3333, 0.6667, 0.2304], ["Si", 0.3333, 0.1667, 0.2304], ["Si", 0.5, 0.5, 0.2304], ["Si", 0.6667, 0.8333, 0.2304], ["Si", 0.5, 1.0, 0.2304], ["Si", 0.6667, 0.3333, 0.2304], ["Si", 0.8333, 0.6667, 0.2304], ["Si", 0.8333, 0.1667, 0.2304], ["C", 0.1667, 0.6667, 0.2448], ["C", 0.3333, 0.0, 0.2448], ["C", 0.1667, 0.1667, 0.2448], ["C", 0.3333, 0.5, 0.2448], ["C", 0.5, 0.8333, 0.2448], ["C", 0.5, 0.3333, 0.2448], ["C", 0.6667, 0.6667, 0.2448], ["C", 0.8333, 0.0, 0.2448], ["C", 0.6667, 0.1667, 0.2448], ["C", 0.8333, 0.5, 0.2448], ["C", 0.0, 0.8333, 0.2448], ["C", 0.0, 0.3333, 0.2448], ["H", 0.1667, 0.6667, 0.2693], ["H", 0.3333, 0.0, 0.2693], ["H", 0.1667, 0.1667, 0.2693], ["H", 0.3333, 0.5, 0.2693], ["H", 0.5, 0.8333, 0.2693], ["H", 0.5, 0.3333, 0.2693], ["H", 0.6667, 0.6667, 0.2693], ["H", 0.8333, 0.0, 0.2693], ["H", 0.6667, 0.1667, 0.2693], ["H", 0.8333, 0.5, 0.2693], ["H", 0.0, 0.8333, 0.2693], ["H", 0.0, 0.3333, 0.2693], ["O", 0.6854, 0.165, 0.9134], ["O", 0.1127, 0.0514, 0.8484], ["O", 0.7831, 0.9999, 0.7135], ["O", 0.1259, 0.48, 0.7149], ["Be", 0.7437, 0.5763, 0.8981], ["Be", 0.9917, 0.9313, 0.8315], ["O", 0.7, 0.8134, 0.9644], ["O", 0.8876, 0.2708, 0.7449], ["O", 0.3877, 0.4573, 0.7175], ["O", 0.3358, 0.8854, 0.7114], ["Si", 0.7024, 0.3416, 0.8246], ["Be", 0.3203, 0.4144, 0.8963], ["O", 0.8914, 0.9693, 0.8124], ["Be", 0.0944, 0.1937, 0.6801], ["O", 0.4491, 0.8301, 0.759], ["O", 0.2042, 0.8705, 0.664], ["Be", 0.2777, 0.2573, 0.9459], ["O", 0.704, 0.0632, 0.7658], ["O", 0.9901, 0.2527, 0.7959], ["Be", 0.0302, 0.3332, 0.8277], ["Be", 0.6522, 0.1637, 0.9499], ["O", 0.2312, 0.3943, 0.7634], ["O", 0.7924, 0.6141, 0.9638], ["O", 0.4651, 0.4985, 0.8454], ["O", 0.0722, 0.4742, 0.9023], ["O", 0.3798, 0.57, 0.9103], ["Be", 0.0402, 0.3173, 0.8858], ["O", 0.6786, 0.0418, 0.861], ["Be", 0.9892, 0.1025, 0.7941], ["Be", 0.3953, 0.9311, 0.745], ["Be", 0.9046, 0.5592, 0.7829], ["Be", 0.9612, 0.4282, 0.7296], ["Si", 0.0835, 0.0555, 0.7339], ["Be", 0.4667, 0.402, 0.6943], ["Be", 0.3579, 0.1809, 0.8962], ["Be", 0.287, 0.4294, 0.8365], ["Be", 0.0097, 0.3941, 0.9326], ["Be", 0.8336, 0.936, 0.9465], ["Be", 0.6056, 0.0176, 0.8925], ["Be", 0.3247, 0.9126, 0.8935], ["Be", 0.7213, 0.3134, 0.8958], ["Be", 0.8331, 0.2168, 0.7819], ["Be", 0.6461, 0.1329, 0.6739], ["O", 0.5058, 0.5415, 0.9628], ["O", 0.1963, 0.0164, 0.7166], ["O", 0.682, 0.3216, 0.9637], ["O", 0.5471, 0.3126, 0.8127], ["O", 0.4658, 0.873, 0.897], ["O", 0.0205, 0.5365, 0.665], ["Be", 0.77, 0.8539, 0.7305], ["O", 0.7035, 0.8321, 0.6627], ["O", 0.3108, 0.6794, 0.6661], ["O", 0.3371, 0.2968, 0.9138], ["Be", 0.7154, 0.8161, 0.8985], ["Be", 0.1246, 0.4243, 0.7824], ["Be", 0.4304, 0.3231, 0.8331], ["Be", 0.1595, 0.5434, 0.6822], ["Be", 0.3496, 0.8518, 0.6784], ["Be", 0.9199, 0.7367, 0.7375], ["O", 0.2218, 0.3538, 0.9619], ["O", 0.5429, 0.5498, 0.7627], ["O", 0.9859, 0.0406, 0.6648], ["Be", 0.2657, 0.0398, 0.844], ["Be", 0.6834, 0.3306, 0.7011], ["Be", 0.2398, 0.8745, 0.7946], ["O", 0.6072, 0.8693, 0.8115], ["Be", 0.4094, 0.1466, 0.7853], ["O", 0.0981, 0.1034, 0.7701], ["O", 0.8294, 0.6539, 0.6671], ["O", 0.4974, 0.0388, 0.9633], ["Si", 0.7582, 0.1234, 0.7301], ["Be", 0.3713, 0.5501, 0.946], ["Be", 0.2093, 0.3984, 0.726], ["Be", 0.64, 0.9043, 0.8453], ["O", 0.9843, 0.7871, 0.8303], ["O", 0.459, 0.0953, 0.7562], ["O", 0.2181, 0.8547, 0.9635], ["O", 0.7086, 0.8329, 0.7651], ["O", 0.6583, 0.1597, 0.7094], ["O", 0.7834, 0.1324, 0.9626], ["Be", 0.2105, 0.209, 0.8526], ["O", 0.249, 0.9078, 0.8629], ["Be", 0.24, 0.2547, 0.7815], ["Be", 0.9262, 0.5833, 0.6897], ["O", 0.0341, 0.7099, 0.7193], ["Be", 0.6903, 0.6795, 0.6784], ["Be", 0.8229, 0.1245, 0.9247], ["O", 0.4974, 0.9915, 0.6623], ["Be", 0.797, 0.474, 0.9481], ["O", 0.1984, 0.7443, 0.8154], ["O", 0.6669, 0.2928, 0.6636], ["O", 0.6469, 0.7772, 0.8639], ["Be", 0.6899, 0.6188, 0.7778], ["Be", 0.3967, 0.7075, 0.8919], ["Be", 0.7513, 0.8408, 0.8011], ["O", 0.5356, 0.3245, 0.7118], ["O", 0.1045, 0.1987, 0.7154], ["O", 0.7818, 0.9626, 0.915], ["O", 0.7398, 0.5873, 0.8623], ["O", 0.3163, 0.1522, 0.964], ["O", 0.1606, 0.3396, 0.664], ["O", 0.2741, 0.294, 0.8175], ["O", 0.9818, 0.0047, 0.9619], ["O", 0.3737, 0.2634, 0.7637], ["O", 0.7084, 0.3028, 0.8606], ["Be", 0.2504, 0.0193, 0.6821], ["Be", 0.3498, 0.0322, 0.9479], ["O", 0.7516, 0.2318, 0.8107], ["O", 0.9755, 0.2459, 0.9189], ["Be", 0.1066, 0.6727, 0.7495], ["O", 0.3132, 0.1607, 0.6644], ["O", 0.0191, 0.6305, 0.8634], ["Si", 0.6304, 0.632, 0.8457], ["O", 0.2043, 0.747, 0.9124], ["Be", 0.8108, 0.9943, 0.6766], ["O", 0.7899, 0.1236, 0.6621], ["Be", 0.1249, 0.7869, 0.8432], ["Si", 0.5971, 0.8908, 0.7753], ["O", 0.6951, 0.6796, 0.8116], ["O", 0.8355, 0.5033, 0.8155], ["O", 0.2049, 0.3456, 0.8695], ["O", 0.9371, 0.8939, 0.733], ["O", 0.2038, 0.8328, 0.7601], ["O", 0.9734, 0.4785, 0.9595], ["Si", 0.1334, 0.626, 0.8859], ["O", 0.3029, 0.0302, 0.8078], ["Be", 0.4568, 0.2207, 0.7388], ["O", 0.2741, 0.6494, 0.8649], ["O", 0.5351, 0.5153, 0.666], ["O", 0.3145, 0.6558, 0.9617], ["O", 0.3598, 0.0539, 0.9128], ["O", 0.0226, 0.5262, 0.7668], ["O", 0.6786, 0.7018, 0.7133], ["Be", 0.7786, 0.1959, 0.8491], ["Be", 0.3967, 0.419, 0.7547], ["Be", 0.8916, 0.6302, 0.8424], ["Be", 0.2415, 0.7414, 0.9459], ["Be", 0.5419, 0.5939, 0.7297], ["O", 0.7672, 0.4582, 0.9127], ["O", 0.9446, 0.2782, 0.856], ["O", 0.842, 0.4487, 0.7109], ["O", 0.7087, 0.683, 0.9143], ["Be", 0.2273, 0.6369, 0.83], ["O", 0.3661, 0.2077, 0.8607], ["Be", 0.1888, 0.8637, 0.7239], ["O", 0.8383, 0.6391, 0.7651], ["O", 0.1802, 0.4795, 0.8182], ["Be", 0.6728, 0.658, 0.9495]]}, "definitions": "The barrier for holes is the channel's valence edge less the insulator's, and that for electrons is the insulator's conduction edge less the channel's. By our own rule, the glass's valence edge passes over one filled level for every 20 anions, which in oxides usually puts it 0.2 to 0.7 eV under the highest, and with nitrogen can put it further. Its conduction edge passes over up to as many empty levels that are spread over fewer than ten atoms.", "run_times": ["r²SCAN and HSE06 on the channel's crystal (8 atoms): 8 s on 16 vCPUs (Intel Xeon).", "melt, quench and vibrations of the glass with PET-MAD, 6 runs (145 atoms): 2,583 to 5,007 s each on 4 vCPUs (AMD EPYC).", "r²SCAN relaxation of the glass in the DFT code, 6 runs (145 atoms): 66 to 202 s each on 16 vCPUs (AMD EPYC).", "levels of the glass in the DFT code, once with HSE06 and twice with dielectric-dependent PBE0, 6 runs (145 atoms): 202 to 421 s each on 16 vCPUs (AMD EPYC, Intel Xeon).", "melt and quench of the insulator on the channel with PET-MAD, 10 runs (316 atoms): 1,033 to 3,113 s each on 16 vCPUs (AMD EPYC, Intel Xeon).", "r²SCAN relaxation of the stack in the DFT code, 10 runs (412 atoms): 125 to 394 s each on 16 vCPUs (AMD EPYC, Intel Xeon)."]}